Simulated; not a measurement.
{"title": "Infrared bands before and after a step. Dissociative adsorption, on bare anatase TiO₂(101): MoO₂Cl₂ dissociates at its bond to Cl", "sort": "dissociative adsorption", "process": "Steps of this sort occur in chemical vapour and atomic layer deposition. These molecules and this surface are one of many combinations that were calculated for comparison, and need not be a working process.", "equation": "MoO₂Cl₂ → MoO₂Cl* + Cl*", "notation": "A star marks what is bound to the surface.", "surface": "bare anatase TiO₂(101)", "molecules": ["MoO₂Cl₂, dichlorodioxomolybdenum"], "series": [{"series": "on several surfaces: MoO₂Cl₂ dissociates at its bond to Cl", "what_changes": "the surface", "here": "bare anatase TiO₂(101)"}, {"series": "on bare anatase TiO₂(101): MoO₂Cl₂ loses one Cl after another, the first as it arrives from the gas", "what_changes": "the number of ligands already lost", "here": 0}], "method": {"structures": "The slab was cut from the bulk crystal, with 4 corrugated layers, of which the lowest is held. Its back is bare and relaxed. The cell has r²SCAN+rVV10's own lattice constants. A learned potential (or in a few steps a rule) proposed the step's product, and r²SCAN+rVV10 in our DFT code relaxed it and the surface before the step. Lower forms may exist. The periodic cell is 11.33 by 10.25 Å at 90°, with about 10 Å of vacuum along z. For this record each method relaxed all but the 36 held atoms again, in that same cell, by our quasi-Newton optimiser on VASP's forces, to 0.015 eV/Å unless a doubt says otherwise.", "dft": "Plane-wave PAW DFT in VASP 6.6.1, with a cutoff of 520 eV, the Γ point alone, Gaussian smearing of 0.01 eV, a dipole correction, and no spin unless a note says so. A value is r²SCAN+rVV10's unless it names another method.", "vibrations": "Each method's force constants are from central differences of its forces, at ±0.03 Å, or ±0.015 Å for an H on C, N, O, F or another H. Only the atoms whose positions are listed move: the added and the reacting groups, some other groups whose bond to H the step stretches, shortens or turns, and some of the atoms that hold them. The others are held in place, and atoms that a translation of the slab relates share their constants.", "bands": "A band gathers nearby modes with one assignment, and gives their summed intensity and their mean wavenumber, weighted by the intensities of r²SCAN+rVV10's modes. Another method's modes, and those with every moving H replaced by D, are matched by overlap, and left out where that is poor. Modes under 300 cm⁻¹ aren't given, nor the slab's own, nor most that are dark because like groups move out of phase. A band's coupling is the kinetic energy that the held neighbours would have as free masses, as a share of its own. It's stated from 4%, where the band is less sure, and the band is left out from 8%, or from 30% for a ligand's own motion. Some that are given still lie among the slab's own phonons, and would mix with them.", "assignments": "Our code makes the assignments, by each bond's share of the potential energy and the bends' kinetic energies. Shares are rough for bends, and for bonds in a ring or a bridge, so a name with a share under half is unsure too. “On” lists a group's bonded neighbours, and a dash says nothing of a bond's order. A skeletal bend changes the directions of the named atom's bonds to heavy atoms. Its share is scaled down above 1100 cm⁻¹, where such motion is mostly recoil. A force constant is the Cartesian one between the bond's two atoms, along the bond, and not a valence one.", "intensities": "An intensity is the usual double-harmonic one, per mole of cells, for only the named directions of the field. The normal one is from the slope of the whole cell's dipole, so it includes the slab's screening, and is that for a field in the vacuum. The in-plane one sums both directions, from PBEsol's Born charges by perturbation theory, with no dipole correction. These are rough on so few k-points, and what their sum misses zero by is taken off the slab's own heavy atoms."}, "known_errors": ["Against 27 measured bands of groups on oxides and nitrides, mostly as powders or films, r²SCAN+rVV10's wavenumbers (with anharmonicity for stretches of H, and otherwise harmonic) are a median 1.5% off, or 27 cm⁻¹, with 11 too high. 25 are within 6%, and the worst is 9% off. Of 24 differences of 20 cm⁻¹ or more between like bands, 19 have the right sign, and their median error is 60%. 2 more measured bands couldn't be matched with a calculated one. 1 hadn't finished, and couldn't turn the verdict. That missed our marks, which were a median of 2.5%, nine in ten within 6%, four signs in five, and differences to 50%.", "Intensities weren't checked on surfaces. In 21 measured bands of 8 small gases, r²SCAN+rVV10's are a median 18% off, and lie between 0.7 and 1.6 times the measured ones, which are themselves unsure by 10 to 20%.", "On 10 structures, letting one more shell of atoms move moved the bands above 1200 cm⁻¹ by a median of under 0.1% (at most 0.9%), and moved or split the lower ones by a median 0.7% (at most 7.4%). The former's intensities of over 10 km/mol changed by a median of under 1% (at most 87%).", "On 10 structures, a cutoff of 800 eV with finer grids (or on a metal a finer k-mesh and semicore shells) moved the bands above 1200 cm⁻¹ by a median 0.4% (at most 0.9%), and moved or split the lower ones by a median 0.2% (at most 2.1%). The former's intensities of over 10 km/mol changed by a median 3% (at most 25%).", "Wavenumbers are unscaled, and are for this one structure at rest, with its periodic images moving in phase. Overtones, Fermi resonances, line widths, temperature, other conformers and sites, and coupling to groups that are held are all left out."], "after_the_step": {"moving_atoms": "MoTi₄O₃Cl₂", "modes_given": "3 of 30", "bands": [{"assignment": "Mo–O stretch of O on Mo", "at": "O147", "modes": 1, "harmonic_per_cm": {"r²SCAN+rVV10": 1039, "rev-vdW-DF2": 1005, "PBEsol": 1019}, "normal_intensity_km_per_mol": {"r²SCAN+rVV10": 53, "rev-vdW-DF2": 47, "PBEsol": 50}, "in_plane_intensity_km_per_mol": {"PBEsol": 65}, "bond_Å": {"r²SCAN+rVV10": 1.667, "rev-vdW-DF2": 1.68, "PBEsol": 1.673}, "force_constant_eV_per_Å2": 52.8}, {"assignment": "Mo–O stretch of O on Mo and Ti", "at": "O146", "modes": 1, "harmonic_per_cm": {"r²SCAN+rVV10": 881, "rev-vdW-DF2": 855, "PBEsol": 864}, "normal_intensity_km_per_mol": {"r²SCAN+rVV10": 47, "rev-vdW-DF2": 40, "PBEsol": 40}, "in_plane_intensity_km_per_mol": {"PBEsol": 340}, "bond_Å": {"r²SCAN+rVV10": 1.748, "rev-vdW-DF2": 1.758, "PBEsol": 1.753}, "force_constant_eV_per_Å2": 35.7}, {"assignment": "Mo–O stretch of O on Mo and two Ti", "at": "O139", "share_percent": 77, "modes": 1, "harmonic_per_cm": {"r²SCAN+rVV10": 775, "rev-vdW-DF2": 755, "PBEsol": 763}, "normal_intensity_km_per_mol": {"r²SCAN+rVV10": 62, "rev-vdW-DF2": 56, "PBEsol": 53}, "in_plane_intensity_km_per_mol": {"PBEsol": 520}, "bond_Å": {"r²SCAN+rVV10": 1.818, "rev-vdW-DF2": 1.827, "PBEsol": 1.816}, "force_constant_eV_per_Å2": 25.8}], "strongest_left_out_for_their_coupling": ["Ti–O stretch of O on Mo and Ti", "Mo–Cl stretch of Cl on Mo and Ti", "Ti–Cl stretch of Cl on Ti", "skeletal bend at Mo on Cl and three O"], "agreement": "rev-vdW-DF2's wavenumbers lie a mean 2.9% below r²SCAN+rVV10's, and it agrees on the order of 2 of 2 pairs of bands 20 to 200 cm⁻¹ apart. PBEsol's wavenumbers lie a mean 1.8% below r²SCAN+rVV10's, and it agrees on the order of 2 of 2 pairs of bands 20 to 200 cm⁻¹ apart.", "positions_Å": "Ti115 1.88 3.95 15.88; Ti133 1.87 0.92 16.93; Ti135 3.79 6.23 16.77; Ti138 -0.03 6.21 16.90; O139 1.76 3.01 17.73; Mo145 1.55 4.23 19.06; O146 0.14 5.23 18.79; O147 1.24 3.39 20.47; Cl148 3.54 5.30 19.48; Cl149 1.91 0.41 19.12"}, "difference_spectrum": {"about": "r²SCAN+rVV10's harmonic spectrum of the moving groups alone, after the step less before, for a field along the normal, with Gaussian lines 20 cm⁻¹ wide at half height. These are its largest peaks above 950 cm⁻¹ that come from the bands given, each as the km/mol of one line of the same height. A band that only shifts makes a loss beside a gain, though one of the two can be too low or too weak to be listed. Gases aren't included. Nor are any groups that were held, whose intensities can change by as much or more, as an adsorbate screens or turns them.", "peaks": [{"per_cm": 1039, "gain": 53, "mostly": "Mo–O stretch of O on Mo"}]}, "notes": ["No bands were calculated before the step, where the reacting site has only bare atoms."], "run_times": ["r²SCAN+rVV10 relaxation in VASP, after a rough warm-up in PBEsol (149 atoms): 2,522 s on 32 vCPUs (AMD EPYC).", "r²SCAN+rVV10 force constants and dipole derivatives by finite differences in VASP, after a rough warm-up in PBEsol, 5 runs (149 atoms): 8,562 to 15,810 s each on 32 vCPUs (AMD EPYC, Intel Xeon).", "rev-vdW-DF2 relaxation in VASP, after a rough warm-up in PBEsol (149 atoms): 5,633 s on 32 vCPUs (AMD EPYC).", "rev-vdW-DF2 force constants and dipole derivatives by finite differences in VASP, after a rough warm-up in PBEsol, 3 runs (149 atoms): 4,614 to 9,897 s each on 32 vCPUs (AMD EPYC, Intel Xeon).", "PBEsol relaxation in VASP, after a rough warm-up in PBEsol (149 atoms): 2,537 s on 32 vCPUs (AMD EPYC).", "PBEsol force constants and dipole derivatives by finite differences in VASP, after a rough warm-up in PBEsol, 2 runs (149 atoms): 3,712 to 16,964 s each on 32 vCPUs (AMD EPYC).", "PBEsol Born charges by perturbation theory in VASP, after a rough warm-up in PBEsol (149 atoms): 7,652 s on 32 vCPUs (Intel Xeon)."]}